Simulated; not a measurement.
{"formula": "Hf2Rh4Pt2B", "space_group": "I4/mmm", "property": "optical response and colour of a metal", "method": {"name": "r²SCAN", "program": "dft", "known_error": "In our tests on 21 metals, its reflectance near 633 nm missed the measured one by 4 percentage points in the median, but by 19 to 28 in copper, TiN and AuAl₂, and in an earlier test by 38 in VN."}, "notes": ["The spectrum is that of independent particles, without local fields or spin–orbit coupling. The free electrons' damping isn't calculated, but taken as 0.1 eV. The transitions between bands are smeared by 0.1 eV, and their lifetimes, which would smooth peaks and dips, are left out.", "A reflectance is a flat surface's at normal incidence, and the colour is that of its mirror reflection in daylight. They and ε are means over polarisations. The film is free-standing and has that mean ε, and the sunlight is AM1.5G. The sphere is far smaller than the wavelength, and a value for a range is a mean over photon energy. The dip is the lowest clear local minimum from 390 to 750 nm, and its place is only rough.", "The lowest plasmon is taken as the first energy at which ε₁ rises through zero with an ε₂ under 2, or under 5 if that zero is sharp."], "values": {"unscreened_plasma_energy_of_free_electrons_eV": 3.18, "least_unscreened_plasma_energy_over_polarisations_eV": 3.06, "polarisation_of_plasmon_and_onset": "none, as they are those of the mean ε", "lowest_plasmon_eV": null, "interband_onset_eV": null, "reflectance_percent": {"450 nm": 53, "550 nm": 49, "633 nm": 51, "650 nm": 52}, "permittivity_at_633_nm": {"ε1": 8.1, "ε2": 22}, "dip_in_reflectance": {"wavelength_nm": 580, "reflectance_percent": 49}, "interband_ε2": {"0.5 eV": 29, "0.75 eV": 23, "1 eV": 18, "1.25 eV": 18, "1.5 eV": 29, "2 eV": 21, "3 eV": 25, "5 eV": 11}, "colour_CIELAB": {"L*": 76, "a*": 2, "b*": -3, "C*": 3}, "sunlight_absorbed_by_an_opaque_piece_percent": 47, "daylight_through_a_10_nm_film_percent": 20, "width_of_hyperbolic_range_eV": 0.0, "absorption_of_a_small_sphere_in_water_um2_per_um3": {"400 to 700 nm": 8.6, "700 to 1350 nm": 3.1}, "mean_interband_ε2_from_800_to_2500_nm": 22}, "structure": {"cell": {"a": 5.725, "c": 7.969}, "sites": [["Hf", "4d", 0, 0.5, 0.25], ["Rh", "8h", 0.2547, 0.2547, 0], ["Pt", "4e", 0, 0, 0.2598], ["B", "2a", 0, 0, 0]], "relaxed_in": "r²SCAN", "starting_structure": "a calculated one from the Alexandria database"}, "ground_state": {"method": "r²SCAN", "program": "dft", "energy_above_hull_meV_per_atom": 0, "magnetic_order": "none"}, "notes_on_the_results": {"notes": ["The free electrons' plasma energy is 3.18 eV (3.2 across c and 3.1 along c). The mean ε₁ first rises through zero at 0.59 eV, but with an ε₂ of 32 that is too damped to count as a plasmon. The mean ε has no plasmon up to 24 eV.", "Up to 8 eV, the mean ε₂ of the transitions between bands has local peaks of 33 at 1.6 eV and 25 at 2.8 eV. It is already over 1 at 0.3 eV, the lowest energy that is looked at, so no onset is given.", "The absorption of a small sphere of it in water has no strong, clear peak between 0.5 and 5 eV, but rises to 49 μm² per μm³ by 5 eV. The sphere's plasmon needs ε₁ near −3.5 and a small ε₂.", "From 0.53 eV to 0.65 eV, ε₁ is negative for one polarisation and positive for another, and that is the widest of several such stretches. But to count as hyperbolic it has to be larger in size than ε₂ in both, and no such range is 0.05 eV wide. Within that stretch it comes nearest at 0.56 eV, where ε is −5.0 + 37i across c and 4.0 + 26i along c."]}, "run_times": {"this_property": ["r²SCAN single point with independent-particle optics (9 atoms, 8×8×8 k-mesh, 161 bands, k·p interpolation between the k-points): 2.8 min on 4 vCPUs (AMD EPYC)."]}}